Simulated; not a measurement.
{"formula": "CaCr4C4", "space_group": "I4/m", "property": "electric field gradients and quadrupole couplings", "method": {"name": "r²SCAN", "program": "dft", "known_error": "In our tests on 74 crystals, none a known magnet or with a U, 83 quadrupole couplings lay typically 10% from the measured ones, but small ones can be far off, and in four salts with nearly degenerate d orbitals Fe's Mössbauer splittings were mostly 1.6 to 3 times too large."}, "notes": ["The gradients are for atoms at rest. Vzz is the tensor's principal value of largest size. A coupling is the size of eQVzz/h, for the isotope's tabulated quadrupole moment Q (Stone, IAEA, INDC(NDS)-0833, 2021).", "The gradients are those of the magnetic state, whose order, uneven filling of the orbitals or slight distortion can give a site a gradient or an asymmetry that the structure's symmetry forbids. Where it makes a site's atoms differ, the largest is given. An NQR line leaves out the hyperfine field of that order, which would split it.", "The remaining notes are on the crystal's structure and ground state.", "r²SCAN puts the magnetic metals Cr, Fe and Co too low in energy beside many of their compounds, so one that has been made can seem unstable, most of all where that element is among its competing phases.", "r²SCAN can give a metal moments that are too large, or that the real one lacks, and can choose the wrong order."], "caution": "Some of these results are doubtful; see the notes after them.", "structure": {"cell": {"a": 7.666, "c": 3.305}, "sites": [["Ca", "2a", 0, 0, 0], ["Cr", "8h", 0.1767, 0.3647, 0], ["C", "8h", 0.2465, 0.6007, 0]], "relaxed_in": "r²SCAN", "starting_structure": "a calculated one, made by putting other elements into a structure from the Materials Project or the Crystallography Open Database and relaxing it with the learned potential PET-OMat"}, "values": {"sites": {"Ca": {"Vzz_1e21_V_per_m2": 0.84, "asymmetry": 0.0, "Vzz_axis": "along c", "isotope": "43Ca", "quadrupole_coupling_size_MHz": 0.833, "highest_NQR_line_MHz": 0.179}, "Cr": {"Vzz_1e21_V_per_m2": 1.14, "asymmetry": 0.16, "isotope": "53Cr", "quadrupole_coupling_size_MHz": 4.13, "highest_NQR_line_MHz": 2.07}, "C": {"Vzz_1e21_V_per_m2": 1.72, "asymmetry": 0.45}}}, "ground_state": {"method": "r²SCAN", "program": "dft", "energy_above_hull_meV_per_atom": 11, "magnetic_order": "ferromagnetic"}, "notes_on_the_results": {"notes": ["At Cr and C, a coarser mesh of k-points may change the gradient by up to a quarter, or by 0.04 × 10²¹ V/m² where it is small."]}, "run_times": {"this_property": ["r²SCAN single point with electric field gradients, 2 runs (9 atoms, spin-polarised): 47 s (2,187 k-points) and 64 s (3,993 k-points) on 16 vCPUs (AMD EPYC)."]}}